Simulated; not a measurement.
{"formula": "C13H7Cl3O2", "space_group": "P-1", "property": "electric field gradients and quadrupole couplings", "method": {"name": "r²SCAN+rVV10", "program": "dft", "known_error": "In our tests on 74 crystals, 83 quadrupole couplings of various elements lay typically 10% from the measured ones, and within 25% four times in five, though small ones can be far off."}, "notes": ["The gradients are for atoms at rest. Vzz is the tensor's principal value of largest size. A coupling is the size of eQVzz/h, for the isotope's tabulated quadrupole moment Q (Stone, IAEA, INDC(NDS)-0833, 2021). A site's number counts its element's sites in the structure's order.", "Our tests had no ²H. Where water or a CH₃, NH₃ or NH₄ group turns, a measured coupling is an average, and can be far smaller.", "The remaining notes are on the crystal's structure and ground state.", "In a crystal of molecules, the gap in r²SCAN+rVV10 was typically 35 to 45% narrower than by G₀W₀ in our tests."], "caution": "Some of these results are doubtful; see the notes after them.", "structure": {"cell": {"a": 7.074, "b": 7.857, "c": 11.583, "alpha": 95, "beta": 100.4, "gamma": 106.04}, "sites": [["C", "2i", 0.0211, 0.3648, 0.1085], ["C", "2i", 0.0776, 0.2555, 0.0297], ["C", "2i", 0.1032, 0.6171, 0.2705], ["C", "2i", 0.1672, 0.4965, 0.1922], ["C", "2i", 0.2264, 0.0411, 0.5969], ["C", "2i", 0.2244, 0.8782, 0.5385], ["C", "2i", 0.2542, 0.1897, 0.5381], ["C", "2i", 0.2495, 0.8631, 0.422], ["C", "2i", 0.2841, 0.1789, 0.4228], ["C", "2i", 0.2825, 0.0156, 0.3661], ["C", "2i", 0.2815, 0.2799, 0.0351], ["C", "2i", 0.3712, 0.5187, 0.1957], ["C", "2i", 0.4295, 0.4107, 0.117], ["H", "2i", 0.0336, 0.8474, 0.0353], ["H", "2i", 0.1369, 0.6519, 0.8944], ["H", "2i", 0.2022, 0.05, 0.6866], ["H", "2i", 0.2493, 0.3152, 0.5824], ["H", "2i", 0.3084, 0.2947, 0.3769], ["H", "2i", 0.4124, 0.5711, 0.8802], ["H", "2i", 0.4846, 0.6227, 0.2589], ["O", "2i", 0.0609, 0.3602, 0.7436], ["O", "2i", 0.2577, 0.7053, 0.3652], ["Cl", "2i", 0.1883, 0.6912, 0.6095], ["Cl", "2i", 0.327, 0.9979, 0.2244], ["Cl", "2i", 0.3527, 0.1393, 0.9395]], "relaxed_in": "r²SCAN+rVV10", "starting_structure": "a measured one from the Crystallography Open Database"}, "values": {"sites": {"C1": {"Vzz_1e21_V_per_m2": 3.32, "asymmetry": 0.07}, "C2": {"Vzz_1e21_V_per_m2": 2.6, "asymmetry": 0.28}, "C3": {"Vzz_1e21_V_per_m2": -3.87, "asymmetry": 0.63}, "C4": {"Vzz_1e21_V_per_m2": 1.77, "asymmetry": 0.92}, "C5": {"Vzz_1e21_V_per_m2": 2.46, "asymmetry": 0.39}, "C6": {"Vzz_1e21_V_per_m2": -3.06, "asymmetry": 0.88}, "C7": {"Vzz_1e21_V_per_m2": 2.93, "asymmetry": 0.04}, "C8": {"Vzz_1e21_V_per_m2": 2.87, "asymmetry": 0.78}, "C9": {"Vzz_1e21_V_per_m2": 2.41, "asymmetry": 0.36}, "C10": {"Vzz_1e21_V_per_m2": -3.1, "asymmetry": 0.97}, "C11": {"Vzz_1e21_V_per_m2": -3.79, "asymmetry": 0.45}, "C12": {"Vzz_1e21_V_per_m2": 3.43, "asymmetry": 0.12}, "C13": {"Vzz_1e21_V_per_m2": 2.56, "asymmetry": 0.27}, "H1": {"Vzz_1e21_V_per_m2": 2.87, "asymmetry": 0.07, "isotope": "2H", "quadrupole_coupling_size_MHz": 0.199, "highest_NQR_line_MHz": 0.152}, "H2": {"Vzz_1e21_V_per_m2": 2.9, "asymmetry": 0.05, "isotope": "2H", "quadrupole_coupling_size_MHz": 0.201, "highest_NQR_line_MHz": 0.153}, "H3": {"Vzz_1e21_V_per_m2": 2.87, "asymmetry": 0.07, "isotope": "2H", "quadrupole_coupling_size_MHz": 0.198, "highest_NQR_line_MHz": 0.152}, "H4": {"Vzz_1e21_V_per_m2": 2.86, "asymmetry": 0.05, "isotope": "2H", "quadrupole_coupling_size_MHz": 0.198, "highest_NQR_line_MHz": 0.151}, "H5": {"Vzz_1e21_V_per_m2": 2.88, "asymmetry": 0.07, "isotope": "2H", "quadrupole_coupling_size_MHz": 0.199, "highest_NQR_line_MHz": 0.153}, "H6": {"Vzz_1e21_V_per_m2": 2.89, "asymmetry": 0.06, "isotope": "2H", "quadrupole_coupling_size_MHz": 0.2, "highest_NQR_line_MHz": 0.153}, "H7": {"Vzz_1e21_V_per_m2": 2.88, "asymmetry": 0.05, "isotope": "2H", "quadrupole_coupling_size_MHz": 0.199, "highest_NQR_line_MHz": 0.152}, "O1": {"Vzz_1e21_V_per_m2": -14.6, "asymmetry": 0.06, "isotope": "17O", "quadrupole_coupling_size_MHz": 9.05, "highest_NQR_line_MHz": 2.71}, "O2": {"Vzz_1e21_V_per_m2": 17.0, "asymmetry": 0.59, "isotope": "17O", "quadrupole_coupling_size_MHz": 10.5, "highest_NQR_line_MHz": 2.98}, "Cl1": {"Vzz_1e21_V_per_m2": 36.1, "asymmetry": 0.14, "Vzz_axis": "towards a neighbouring C", "isotope": "35Cl", "quadrupole_coupling_size_MHz": 71.3, "highest_NQR_line_MHz": 35.8}, "Cl2": {"Vzz_1e21_V_per_m2": 35.8, "asymmetry": 0.14, "Vzz_axis": "towards a neighbouring C", "isotope": "35Cl", "quadrupole_coupling_size_MHz": 70.7, "highest_NQR_line_MHz": 35.5}, "Cl3": {"Vzz_1e21_V_per_m2": 34.5, "asymmetry": 0.15, "Vzz_axis": "towards a neighbouring C", "isotope": "35Cl", "quadrupole_coupling_size_MHz": 68.2, "highest_NQR_line_MHz": 34.2}}}, "ground_state": {"method": "r²SCAN+rVV10", "program": "dft", "energy_above_hull_meV_per_atom": 270, "magnetic_order": "none"}, "notes_on_the_results": {"notes": ["By Löwdin's projections, Cl1's p orbital along the axis of Vzz holds 1.26 electrons, and the two across it 1.94 each on average; Cl2's p orbital along the axis of Vzz holds 1.27 electrons, and the two across it 1.93 each on average; Cl3's p orbital along the axis of Vzz holds 1.28 electrons, and the two across it 1.93 each on average. These counts move charge from anions to cations, so they compare only between sites with like neighbours, and to about 0.03 electron. In our tests such counts followed large changes of a gradient, but not always those of about 10%.", "Where the asymmetry is near 1, Vzz's sign and axis say little."]}, "run_times": {"this_property": ["r²SCAN+rVV10 single point with electric field gradients (50 atoms, 72 k-points): 18 s on 16 vCPUs (AMD EPYC).", "r²SCAN+rVV10 single point (50 atoms, 72 k-points): 27 s on 16 vCPUs (AMD EPYC).", "Together these used 12 vCPU-minutes."]}}